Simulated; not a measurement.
{"formula": "SrAg2Se2", "space_group": "R-3m", "property": "band gap", "method": {"name": "HSE06, without phonons or spin–orbit coupling, but for the values that name the coupling", "program": "dft", "known_error": "In our tests on 80 compounds of Cu or Ag, HSE06 missed the measured gap by 0.35 eV on average, and was usually too narrow."}, "caution": "The crystal's structure or ground state is in some doubt; see the notes after the results.", "values": {"band_gap_eV": 0.82, "gap_type": "direct", "valence_top_at": "Γ", "conduction_bottom_at": "Γ", "least_direct_gap_eV": 0.82, "band_gap_with_spin_orbit_eV": 0.77}, "structure": {"cell": {"a": 4.336, "c": 22.178}, "sites": [["Ag", "6c", 0, 0, 0.2041], ["Sr", "3a", 0, 0, 0], ["Se", "6c", 0, 0, 0.4153]], "relaxed_in": "r²SCAN", "starting_structure": "a calculated one from the Alexandria database"}, "ground_state": {"method": "r²SCAN", "program": "dft", "energy_above_hull_meV_per_atom": 70, "band_gap_eV": 0.38, "magnetic_order": "none"}, "notes_on_the_results": {"notes": ["The gap with spin–orbit coupling is HSE06's, less the 0.05 eV that the coupling takes from the gap in r²SCAN on this structure.", "The remaining notes are on the crystal's structure and ground state.", "Another structure of this formula, one from OQMD in space group P-3m1, lies 69 meV per atom below the crystal."]}, "run_times": {"this_property": ["HSE06 single point with band energies (5 atoms, 108 k-points, bands at 1 k-point): 13 s on 16 vCPUs (AMD EPYC).", "HSE06 single point (5 atoms, 108 k-points): 14 s on 16 vCPUs (AMD EPYC).", "r²SCAN+SOC single point with band energies (5 atoms, 108 k-points, with a search for the band edges over many further k-points): 8 s on 16 vCPUs (AMD EPYC).", "Together these used 9.3 vCPU-minutes.", "Of these, the runs added for a study of the band edges with spin–orbit coupling (methods run: r²SCAN+SOC) used 2.1 vCPU-minutes.", "A calculation may also rest on runs that weren't added for it."]}}